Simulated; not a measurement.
{"formula": "TiWIr6", "space_group": "P4/mmm", "property": "Bader charges", "method": {"name": "r²SCAN, with Bader's analysis of the density", "program": "our DFT code", "known_error": "In our tests on over 100 crystals, our DFT code's and VASP's mean charges of an element differed by 0.01 e in the median, and by about 0.3 e at most, in perchlorates, where our DFT code's match a calculation with all the electrons."}, "notes": ["A Bader charge is not an oxidation state: in a salt it's usually smaller, and in an alloy it also counts how the atoms share the space.", "Our own script averages the atoms' charges, and gives any maximum of the density on a bond between two like atoms of a non-metal or metalloid to those atoms.", "Electrons between the atoms, as in an electride, count as an atom's unless the density has a maximum there.", "The values leave out spin–orbit coupling."], "structure": {"cell": {"a": 5.457, "c": 3.862}, "sites": [["Ti", "1a", 0, 0, 0], ["W", "1c", 0.5, 0.5, 0], ["Ir", "2f", 0, 0.5, 0], ["Ir", "4k", 0.2519, 0.2519, 0.5]], "relaxed_in": "r²SCAN", "starting_structure": "a calculated one from the Alexandria database"}, "values": {"mean_charges_e": {"Ti": 1.65, "W": 1.38, "Ir": -0.5}, "mean_basin_volumes_Å3": {"Ti": 8.4, "W": 11.8, "Ir": 15.8}}, "ground_state": {"method": "r²SCAN", "program": "our DFT code", "energy_above_hull_meV_per_atom": 0, "magnetic_order": "none"}, "run_times": {"this_property": ["Our DFT code, r²SCAN single point with Bader charges (8 atoms, 784 k-points): 18 s on 4 vCPUs (AMD EPYC)."]}}